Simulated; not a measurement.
{"formula": "AgSnGeTe3", "space_group": "P2_1/m", "property": "relaxed structure and formation energy", "method": {"name": "r²SCAN+rVV10", "program": "dft"}, "notes": ["The values with spin–orbit coupling rest on a further run, with no atom moved. All the others leave it out.", "The hull is built from a list of measured and predicted phases of these elements, in the same method. Most of those were relaxed by a learned potential and then loosely by DFT, which in a few left the potential's cell as it was.", "In our tests the cohesive energies of 22 transition metals missed by 0.4 eV per atom on average, and a compound carries its elements' errors in proportion.", "The states at the Fermi level are averaged over about 0.1 eV.", "A label such as Te1 counts that element's sites, in the structure's order.", "The formation energy is relative to fcc Ag, grey Sn, diamond Ge and trigonal Te.", "Our list of phases has no other structure of this formula, so none was compared."], "values": {"formation_energy_eV_per_atom": -0.069, "energy_above_hull_meV_per_atom": 93, "cohesive_energy_eV_per_atom": 3.1, "band_gap_eV": 0.0, "states_at_fermi_level_per_eV_per_atom": 0.3, "unenhanced_sommerfeld_coefficient_mJ_per_K2_per_mol_of_atoms": 0.7, "density_g_per_cm3": 6.75, "volume_Å3_per_atom": 27.98, "magnetic_order": "none", "formation_energy_with_spin_orbit_eV_per_atom": -0.065, "band_gap_with_spin_orbit_eV": 0.0, "states_at_fermi_level_with_spin_orbit_per_eV_per_atom": 0.29, "dimensions_of_bonding": 3, "is_polar": false, "nearest_neighbours_Å": {"Ge–Te": 2.71, "Ag–Te": 2.78, "Sn–Te": 3.03}, "neighbours": {"Ag": "4 Te (1 at 2.78, 2 at 2.90 and 1 at 2.95 Å), 2 Ag at 2.83 Å and 3 Sn (1 at 3.64 and 2 at 3.67 Å)", "Sn": "6 Te (2 at 3.03, 2 at 3.16 and 2 at 3.35 Å) and 3 Ag (1 at 3.64 and 2 at 3.67 Å) [SnTe₆ trigonal prism; 1 more Te at 3.90 Å]", "Ge": "5 Te (1 at 2.71, 2 at 2.78 and 2 at 3.01 Å) [GeTe₅ square pyramid]", "Te1": "1 Ag at 2.78 Å, 2 Ge at 2.78 Å and 2 Sn at 3.35 Å", "Te2": "3 Ge (1 at 2.71 and 2 at 3.01 Å) and 2 Sn at 3.16 Å", "Te3": "3 Ag (2 at 2.90 and 1 at 2.95 Å) and 2 Sn at 3.03 Å"}, "shortest_distances_of_other_pairs_Å": {"Ge–Ge": 3.77, "Ag–Ge": 3.87}, "lowest_mixture_of_other_formulas": [{"formula": "AgSnTe2", "space_group": "R-3m", "share_of_atoms": 0.667, "formation_energy_eV_per_atom": -0.208, "structure_is_by_analogy": true}, {"formula": "GeTe", "space_group": "R-3m", "share_of_atoms": 0.333, "formation_energy_eV_per_atom": -0.069, "structure_is_from": "Alexandria"}], "energy_above_that_mixture_meV_per_atom": 93}, "structure": {"cell": {"a": 8.572, "b": 4.016, "c": 10.03, "beta": 103.44}, "sites": [["Ag", "2e", 0.0765, 0.25, 0.0915], ["Sn", "2e", 0.209, 0.25, 0.772], ["Ge", "2e", 0.6731, 0.25, 0.6027], ["Te", "2e", 0.0972, 0.25, 0.3718], ["Te", "2e", 0.5562, 0.25, 0.327], ["Te", "2e", 0.7245, 0.25, -0.0049]], "relaxed_in": "r²SCAN+rVV10", "before_relaxation": {"source": "a calculated one from the Alexandria database", "space_group": "P2_1/m", "cell": {"a": 8.941, "b": 4.02, "c": 10.039, "beta": 102.06}, "sites": [["Ag", "2e", 0.0734, 0.25, 0.0951], ["Sn", "2e", 0.2002, 0.25, 0.7579], ["Ge", "2e", 0.6673, 0.25, 0.6007], ["Te", "2e", 0.1098, 0.25, 0.3791], ["Te", "2e", 0.5569, 0.25, 0.3233], ["Te", "2e", 0.7386, 0.25, 0.0016]]}}, "notes_on_the_results": {"notes": ["DFT reaches this structure both by itself and after a learned potential has taken the relaxation's first steps. No distortion of lower symmetry was looked for, except any that an order of spins or orbitals brings, so the crystal may be unstable against one.", "Through its 4 Te, Ag shares edges with 2 Ag and 3 Sn, and corners with 2 Ag (Ag–Te–Ag 88°), 2 Sn and 2 Ge. Through its 6 Te, Sn shares faces with 2 Sn, edges with 3 Ag and 2 Ge, and corners with 2 Ag and 6 Ge. Through its 5 Te, Ge shares edges with 2 Sn and 4 Ge, and corners with 2 Ag and 6 Sn.", "No lower state came from starting with parallel spins.", "Its electrons could fill whole bands, but these overlap the next by at least 1.63 eV."], "on_the_method": {"known_error": "On compounds with a large volume per atom in our tests, it missed measured formation enthalpies by 0.06 eV per atom and volumes by 1.7% on average. Its competing phases and elements may have used any of our builds. Put on one zero, their energies agreed within 0.13 meV per atom in nine of ten, but about one magnetic run in fifty ended in another state."}}, "run_times": {"relaxation_and_ground_state": ["The learned potential PET-MAD, first guess at the structure, which DFT may not use (12 atoms): 16 s on 4 vCPUs (AMD EPYC).", "r²SCAN+rVV10 single point, 2 runs (12 atoms, 30 k-points, spin-polarised): 27 to 44 s each on 4 vCPUs (Intel Xeon).", "r²SCAN+rVV10 single point, 4 runs (12 atoms): from 6 s (100 k-points, spin-polarised, light settings) to 12 s (252 k-points) on 16 vCPUs, summing to 35 s.", "r²SCAN+rVV10 relaxation, 3 runs (12 atoms): from 11 s (48 k-points, 6 steps) to 20 s (48 k-points, 9 steps) on 16 vCPUs, summing to 43 s.", "r²SCAN+rVV10 single point with band energies (12 atoms, 140 k-points, bands at 210 k-points): 30 s on 16 vCPUs (Intel Xeon).", "r²SCAN+rVV10 single point with density of states (12 atoms, 70 k-points, 560-point k-mesh for the density of states): 9 s on 16 vCPUs (AMD EPYC).", "r²SCAN+rVV10+SOC single point with density of states (12 atoms, 70 k-points, 560-point k-mesh for the density of states): 44 s on 16 vCPUs (AMD EPYC).", "Together these used 49 vCPU-minutes."]}}